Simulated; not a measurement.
{"formula": "Mo2As3", "space_group": "C2/m", "property": "surface energy and work function", "of": {"face": "(1 0 0)", "termination": "As, with As at 0.20 Å and As at 0.47 Å beneath it as cut"}, "method": {"name": "r²SCAN on a slab", "program": "dft", "known_error": "In our r²SCAN tests, work functions were 0.2 eV too low on average and up to 0.7 (37 faces of 16 crystals), and five elements' mean surface energies within 21% of measurement; compounds' are untested."}, "notes": ["The surface stress is rough: in our test on one face of a metal, it went from 0.8 to 1.9 N/m with the mesh and the thickness.", "The cut breaks 6.3 Mo–As (2.60 Å) and 3.2 As–As (2.47 Å) bonds per nm², for the two new faces together.", "The slab is bare and stoichiometric. A learned potential (PET-OMat) chose its cut and starting positions, from which r²SCAN relaxed it. A reconstruction may have been missed, and no other thickness was tried."], "values": {"surface_energy_J_per_m2": 0.74, "work_function_eV": 5.29, "tensile_surface_stress_averaged_over_directions_N_per_m": 2.3, "outer_atoms_move_out_from_slab_middle_A": {"As": 0.12}}, "structure": {"cell": {"a": 13.416, "b": 3.273, "c": 9.668, "beta": 124.75}, "sites": [["Mo", "4i", 0.1493, 0, 0.3657], ["Mo", "4i", 0.2517, 0, 0.128], ["As", "4i", 0.0869, 0, 0.8151], ["As", "4i", 0.3709, 0, 0.4532], ["As", "4i", 0.3953, 0, 0.8709]], "relaxed_in": "r²SCAN", "starting_structure": "a calculated one from the Materials Project", "slab": {"atoms": 30, "thickness_A": 16.5, "surface_cell": {"a": 3.27, "b": 9.67, "gamma": 90.0}}}, "ground_state": {"method": "r²SCAN", "program": "dft", "energy_above_hull_meV_per_atom": 0, "magnetic_order": "none"}, "run_times": {"this_property": ["The learned potential PET-OMat, first guess at the structure, which DFT may not use (10 atoms): 8 s on 4 vCPUs (AMD EPYC).", "The learned potential PET-OMat, screening and relaxations of candidate slabs, 3 runs (at most 112 atoms): from 36 s (1 face) to 3.7 min (15 faces) on 16 vCPUs, summing to 5.3 min.", "r²SCAN relaxation in a fixed cell (30 atoms, 44 k-points, cell with vacuum, 6 steps): 2.0 min on 4 vCPUs (AMD EPYC 9R45).", "r²SCAN relaxation in a fixed cell, 3 runs (cell with vacuum): from 38 s (20 atoms, 66 k-points, 6 steps) to 2.4 min (40 atoms, 30 k-points, 7 steps) on 16 vCPUs (Intel Xeon), summing to 4.5 min.", "r²SCAN single point, 3 runs: from 2.4 min (30 atoms, 102 k-points, cell with vacuum) to 4.2 min (10 atoms, 1,224 k-points) on 4 vCPUs (Intel Xeon), summing to 10 min.", "r²SCAN single point, 5 runs: from 44 s (10 atoms, 1,190 k-points) to 4.4 min (40 atoms, 63 k-points, cell with vacuum) on 16 vCPUs (Intel Xeon), summing to 8.0 min.", "Together these used 5.6 vCPU-hours.", "These runs were for 4 cuts of its faces together."]}}